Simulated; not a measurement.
{"formula": "CsNa4Ag3F12", "space_group": "Im-3", "property": "magnetic ground state among collinear orders", "method": {"name": "r²SCAN", "program": "dft", "known_error": "On oxides and halides that come out as metals without a U in our tests, it told rightly whether a magnet has a net moment or is an antiferromagnet in 25 of 44, and gave moments to 32 of 38 that have no magnetic order. Its competing phases and elements may have used any of our builds. Put on one zero, their energies agreed within 0.13 meV per atom in nine of ten, but about one magnetic run in fifty ended in another state."}, "notes": ["The moments are spins alone, and a site's is that within a sphere whose radius is about 0.4 of its atom's shortest bond.", "The polarisation is averaged over about 0.1 eV.", "Without a U, r²SCAN can turn an insulating oxide or halide with moments into a metal.", "r²SCAN can give a metal moments that are too large, or that the real one lacks, and can choose the wrong order."], "caution": "Some of these results are doubtful; see the notes after them.", "structure": {"cell": {"a": 8.345}, "sites": [["Cs", "2a", 0, 0, 0], ["Na", "8c", 0.25, 0.25, 0.25], ["Ag", "6b", 0, 0.5, 0.5], ["F", "24g", 0, 0.1713, 0.3269]], "relaxed_in": "r²SCAN", "starting_structure": "a calculated one from the Alexandria database"}, "values": {"magnetic_order": "ferromagnetic", "kind_of_order_is_decided_in_this_method": false, "net_moment_μB_per_formula_unit": 2.0, "magnetisation_T": 0.08, "site_moments_μB": {"Ag": 0.37, "F": 0.07}, "spin_polarisation_at_fermi_level_percent": 100, "whole_band_gap_of_the_insulating_spin_eV": 2.24, "list_of_orders": [{"order": "parallel spins", "energy_meV_per_magnetic_atom": 0}, {"order": "spins opposed in all of the Ag–Ag pairs at 4.17 Å", "energy_meV_per_magnetic_atom": 0.1}, {"order": "spins opposed in 2/3 of the Ag–Ag pairs at 4.17 Å", "energy_meV_per_magnetic_atom": 0.2}, {"order": "spins opposed in 1/3 of the Ag–Ag pairs at 4.17 Å", "energy_meV_per_magnetic_atom": 0.2}]}, "ground_state": {"method": "r²SCAN", "program": "dft", "energy_above_hull_meV_per_atom": 10}, "notes_on_the_results": {"notes": ["By their coarse meshes of k-points, the list's energies can be several meV off.", "The magnetic order is undecided, since the lowest states are too close to rank with confidence. One of them has opposed spins and no net moment, and the values are for another.", "This is the lowest state found from five collinear starts. The list's distances and energies, per Ag, are from rougher runs with fewer k-points, on the structure relaxed from parallel spins. With the full k-points, and relaxed only where that promised a gain, the best other state lies 0.1 meV per Ag higher. The list leaves out the state without moments, which lies at +153.", "The ground state's Fermi level lies less than 0.1 eV above a gap of about 1.3 eV, with 2 electrons between them for every 20 atoms, and less than 0.1 eV below a gap of about 0.9 eV, with 1 hole between them for every 20 atoms. It is a half-metal, with its gap in the minority spin."]}}